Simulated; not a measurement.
{"formula": "K3NbSe4", "space_group": "Pnma", "property": "point defect", "of": {"defect": "Mn on Nb's site"}, "method": {"name": "HSE06 supercell at one k-point, with the atoms held where r²SCAN+rVV10 left them after a search in PBEsol, and corrected for its size", "program": "VASP 6.6.1, with our DFT code for the band gap and the permittivities, and pydefect 0.10.1 for the correction", "known_error": "Twelve levels of V to Ni in five semiconductors, none an oxide or halide, lay 0.2 eV too near the valence band on average and up to 0.75."}, "notes": ["Charges from +2 to −4 were calculated, in a supercell of 64 atoms whose images lie 13.6 Å apart. There, at one mean-value k-point, away from Γ, VASP relaxed 42 defect structures with PBEsol, and then, with r²SCAN+rVV10, the best at each charge that the defect held. A relaxation stops, often at its first step in the second functional, once it is predicted to gain under 4 meV more in the first or 8 meV in the second, and that gain is counted. One that runs out of steps may have up to 50 meV left. The size correction (after Kumagai and Oba) uses a static permittivity of 6.9 to 10.8 by axis.", "Only the nearest neighbours are listed, so longer bonds may be left out.", "The remaining notes are on the crystal's structure and ground state.", "The gap in r²SCAN+rVV10 is typically 20 to 30% too narrow, by our tests."], "caution": "Some of these results are doubtful; see the notes after them.", "structure": {"cell": {"a": 9.597, "b": 11.005, "c": 9.659}, "sites": [["K", "4c", 0.1298, 0.25, 0.0886], ["K", "8d", 0.0562, 0.5457, 0.2923], ["Nb", "4c", 0.2122, 0.25, 0.5156], ["Se", "4c", 0.19, 0.25, 0.7624], ["Se", "4c", 0.4824, 0.25, 0.0848], ["Se", "8d", 0.1657, 0.5698, 0.9479]], "relaxed_in": "r²SCAN+rVV10", "starting_structure": "a calculated one from the Materials Project"}, "values": {"host_band_gap_eV": 2.66, "stable_charges": [0, -1, -2], "transition_levels": [{"charges": "0/-1", "above_valence_band_eV": 1.18, "below_conduction_band_eV": 1.48}, {"charges": "-1/-2", "above_valence_band_eV": 1.92, "below_conduction_band_eV": 0.74}]}, "ground_state": {"method": "r²SCAN+rVV10", "program": "our DFT code", "energy_above_hull_meV_per_atom": 0, "magnetic_order": "none"}, "notes_on_the_results": {"notes": ["VASP then ran HSE06 on seven of the defect's structures and on the perfect cell, with the atoms held. Those are the states that were stable in r²SCAN or might become so, with any other spin that lay lowest in PBEsol but that neither of the two could hold, and the hybrid hasn't tested any other charge. The valence-band top is the perfect cell's highest level, moved by r²SCAN's step from its k-point to the true top, and the gap of 2.7 eV is HSE06's by our DFT code.", "As the Fermi level rises through the gap, the defect's charge goes from 0 to −1, then −2. (0/−1) lies 1.18 eV above the valence-band top and 1.48 eV below the conduction-band bottom. (−1/−2) lies 1.92 eV above the valence-band top and 0.74 eV below the conduction-band bottom. No positive state was found to be stable in the gap (though the crossing (+1/0) lies only 0.10 eV inside the valence band).", "Counting from the valence-band top, the study from r²SCAN+rVV10's energies, in the same gap, has (0/−1) at 1.54 eV; (−1/−2) at 2.19 eV.", "At a charge of 0, with two unpaired electrons and 79% of the atoms' spin on one Mn, it has 4 Se at 2.24 Å, where Nb had 4 Se at 2.40 Å. At a charge of −1, with three unpaired electrons and 85% of the atoms' spin on one Mn, it has 4 Se at 2.31 to 2.33 Å, where Nb had 4 Se at 2.40 Å. At a charge of −2, with four unpaired electrons and 93% of the atoms' spin on one Mn, it has 4 Se at 2.40 to 2.44 Å, where Nb had 4 Se at 2.40 Å.", "In HSE06 some of the charge is in a band at a charge of +2, so that state is left out.", "At a charge of +1, HSE06 leaves a force of 0.9 eV/Å, net of any in the perfect cell, on an atom of a localised state that misses being stable by 0.10 eV, so that state might gain up to some tenths of an eV by relaxing.", "At a charge of −3 at least one starting structure didn't settle, or rearranged the whole cell, and is left out. Where Mn has a partly filled d or f shell, its levels are less sure, since its structures and spins come from semilocal functionals, and a hybrid too can misplace such a shell.", "HSE06 often makes so wide a gap too narrow, by a few tenths of an eV or, in the widest, by over 2 eV, so levels may lie further from one edge or both than is given, and one just inside the true gap may be missed."]}, "run_times": {"this_property": ["Our DFT code, r²SCAN single point (32 atoms, 8 k-points): 24 s on 4 vCPUs (AMD EPYC).", "Our DFT code, r²SCAN single point (32 atoms, 36 k-points): 13 s on 16 vCPUs (AMD EPYC).", "Our DFT code, r²SCAN single point with band energies, 2 runs (32 atoms): 9 s (3×3×3 k-mesh, bands at 4 k-points) and 27 s (8 k-points, bands at 46 k-points) on 16 vCPUs (AMD EPYC).", "Our DFT code, r²SCAN single point with band energies (32 atoms, 8 k-points, bands at 4 k-points): 27 s on 4 vCPUs (AMD EPYC).", "Our DFT code, HSE06 single point (32 atoms, 4 k-points): 3.0 min on 32 vCPUs (Intel Xeon).", "Our DFT code, r²SCAN DFPT Γ-point phonons, permittivity and Born charges with their ground state (32 atoms, 3×3×3 k-mesh, further k-points of its own for the field's response): 7.2 min on 16 vCPUs (Intel Xeon).", "pydefect, finite-size charge corrections, 51 runs: 2 to 6 s each on 4 vCPUs, summing to 2.2 min.", "Its runs, timed or not, include those on the perfect crystal, and the semilocal search for the defect's structures."]}}